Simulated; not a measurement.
{"formula": "InTi2F8", "space_group": "Immm", "property": "electric field gradients and quadrupole couplings", "method": {"name": "r²SCAN+U (U = 1.4 eV on Ti)", "program": "dft", "known_error": "In our tests on 74 crystals, none a known magnet or with a U, 83 quadrupole couplings lay typically 10% from the measured ones, but small ones can be far off, and in four salts with nearly degenerate d orbitals Fe's Mössbauer splittings were mostly 1.6 to 3 times too large."}, "notes": ["The gradients are for atoms at rest. Vzz is the tensor's principal value of largest size. A coupling is the size of eQVzz/h, for the isotope's tabulated quadrupole moment Q (Stone, IAEA, INDC(NDS)-0833, 2021). A site's number counts its element's sites in the structure's order.", "Spin–orbit coupling is left out, which can move the gradients at and beside In. In our tests it moved some heavy elements' by next to nothing, and Bi's in Bi₂Se₃ by over half.", "The gradients are those of the magnetic state, whose order, uneven filling of the orbitals or slight distortion can give a site a gradient or an asymmetry that the structure's symmetry forbids. Where it makes a site's atoms differ, the largest is given. An NQR line leaves out the hyperfine field of that order, which would split it.", "The remaining notes are on the crystal's structure and ground state.", "r²SCAN+U can choose the wrong magnetic order, or give one to a crystal that really has none.", "A U can give moments to a compound with one d electron that really has none, as it does the metal SrVO₃, and VO₂, whose ions really pair.", "With a U, an order of the d orbitals can distort a crystal far more than it really does."], "caution": "Some of these results are doubtful; see the notes after them.", "structure": {"cell": {"a": 3.923, "b": 5.933, "c": 15.789}, "sites": [["In", "2a", 0, 0, 0], ["Ti", "4i", 0, 0, 0.3409], ["F", "4i", 0, 0, 0.2272], ["F", "4j", 0.5, 0, 0.3417], ["F", "8l", 0, 0.2505, 0.4083]], "relaxed_in": "r²SCAN+U (U = 1.4 eV on Ti)", "starting_structure": "a calculated one from the Alexandria database"}, "values": {"sites": {"In": {"Vzz_1e21_V_per_m2": -1.84, "asymmetry": 0.26, "Vzz_axis": "along a", "isotope": "115In", "quadrupole_coupling_size_MHz": 34.3, "highest_NQR_line_MHz": 5.69}, "Ti": {"Vzz_1e21_V_per_m2": 0.42, "asymmetry": 0.19, "isotope": "49Ti", "quadrupole_coupling_size_MHz": 2.49, "highest_NQR_line_MHz": 0.532}, "F1": {"Vzz_1e21_V_per_m2": 4.24, "asymmetry": 0.37}, "F2": {"Vzz_1e21_V_per_m2": 8.57, "asymmetry": 0.04}, "F3": {"Vzz_1e21_V_per_m2": 5.7, "asymmetry": 0.12}}}, "ground_state": {"method": "r²SCAN+U", "program": "dft", "energy_above_hull_meV_per_atom": 141, "magnetic_order": "ferromagnetic", "kind_of_order_is_decided_in_this_method": false}, "notes_on_the_results": {"notes": ["By Löwdin's projections, In's p orbital along the axis of Vzz holds 0.20 electrons, and the two across it 0.14 each on average. These counts move charge from anions to cations, so they compare only between sites with like neighbours, and to about 0.03 electron. In our tests an imbalance of under 0.2 electron followed the gradient poorly.", "At Ti, F1, F2 and F3, a coarser mesh of k-points may change the gradient by up to a quarter, or by 0.04 × 10²¹ V/m² where it is small.", "The remaining notes are on the crystal's structure and ground state.", "The crystal's relaxation moved far from the starting structure.", "The crystal's relaxation began in space group P-3m1 with 11 atoms in the primitive cell, and didn't keep that symmetry.", "The magnetic order is undecided, since the lowest states are too close to rank with confidence.", "The electrons with a U may settle in several states, and this is the lowest that a search found in this cell.", "The ground state's Fermi level lies about 0.4 eV above a gap of about 1.4 eV, with 1 electron between them for every 11 atoms, and about 0.5 eV below a gap of about 0.5 eV, with 1 hole between them for every 11 atoms.", "The crystal comes out as a metal with its U, which suits insulators: a U favours moments, and an order of charges or orbitals that would open a gap can be missed."]}, "run_times": {"this_property": ["r²SCAN+U single point with electric field gradients, 2 runs (11 atoms, spin-polarised): 34 s (504 k-points) and 62 s (1,024 k-points) on 16 vCPUs (AMD EPYC).", "r²SCAN+U single point (11 atoms, 504 k-points, spin-polarised): 46 s on 16 vCPUs (AMD EPYC).", "Together these used 38 vCPU-minutes."]}}